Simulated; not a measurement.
{"formula": "TlVO3", "space_group": "Pbcm", "property": "band gap under pressure", "method": {"name": "r²SCAN, from cells of slightly less and more volume with the shape and atoms relaxed, at 0 K", "program": "dft", "known_error": "In our tests of r²SCAN on nine mostly stiff crystals without moments, the gap's dE/d ln V was on average 1.0 eV from the measured one and its dE/dP 7 meV per GPa, though a soft crystal's error per GPa can be many times that."}, "notes": ["The slopes leave out spin–orbit coupling, which can change them.", "The remaining notes are on the crystal's structure and ground state.", "In our tests on thirteen oxides of pentavalent V, the gap in r²SCAN was from 13% narrower than the measured one to 30% wider, and more often wider."], "caution": "Some of these results are doubtful; see the notes after them.", "values": {"gap_slope_with_pressure_meV_per_GPa": null, "gap_slope_with_log_volume_eV": null, "least_direct_gap_slope_with_log_volume_eV": null, "hydrostatic_bulk_modulus_GPa": 34.3}, "structure": {"cell": {"a": 5.226, "b": 11.092, "c": 5.749}, "sites": [["Tl", "4d", 0.0662, 0.0968, 0.25], ["V", "4d", 0.4658, 0.8342, 0.25], ["O", "4c", 0.4255, 0.25, 0], ["O", "4d", 0.1507, 0.8445, 0.25], ["O", "4d", 0.4116, 0.4697, 0.25]], "relaxed_in": "r²SCAN", "starting_structure": "a calculated one from the Materials Project"}, "ground_state": {"method": "r²SCAN", "program": "dft", "energy_above_hull_meV_per_atom": 2, "band_gap_eV": 3.11, "band_gap_with_spin_orbit_eV": 3.07, "magnetic_order": "none"}, "notes_on_the_results": {"notes": ["With 2% less and more volume (steps of 0.02 in ln V), and the shape and atoms relaxed, the pressure changes by +0.74 and −0.63 GPa, which is a bulk modulus of 34.3 GPa. Each 1% of volume changes a by 0.58%, b by 0.27% and c by 0.15%.", "The r²SCAN gap changes by −51 meV when squeezed and by +40 meV when stretched. Those make no single slope. The squeezed side alone gives a dE/d ln V of 2.54 eV and the stretched side 1.98, and neither counts as a result.", "The least direct gap changes by −54 meV when squeezed and by +35 meV when stretched. Those make no single slope. The squeezed side alone gives a dE/d ln V of 2.69 eV and the stretched side 1.76, and neither counts as a result.", "In this method a strain lowers the structure's energy, so it is mechanically unstable, and these results are for it with its symmetry kept."]}, "run_times": {"this_property": ["r²SCAN relaxation in a fixed cell, 8 runs (20 atoms, 120 k-points): from 13 s (1 step) to 46 s (6 steps) on 16 vCPUs, summing to 3.8 min.", "r²SCAN single point with band energies (20 atoms, 24 k-points, bands at 24 k-points): 18 s on 4 vCPUs (AMD EPYC).", "r²SCAN single point with band energies, 2 runs (20 atoms, 24 k-points, bands at 40 k-points): 8 s each on 16 vCPUs (AMD EPYC).", "Together these used 66 vCPU-minutes."]}}